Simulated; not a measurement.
{"formula": "ScMgSn", "space_group": "Pnma", "property": "electric field gradients and quadrupole couplings", "method": {"name": "r²SCAN", "program": "dft", "known_error": "In our tests on 74 crystals, none a known magnet or with a U, 83 quadrupole couplings lay typically 10% from the measured ones, but small ones can be far off, and in four salts with nearly degenerate d orbitals Fe's Mössbauer splittings were mostly 1.6 to 3 times too large."}, "notes": ["The gradients are for atoms at rest. Vzz is the tensor's principal value of largest size. A coupling is the size of eQVzz/h, for the isotope's tabulated quadrupole moment Q (Stone, IAEA, INDC(NDS)-0833, 2021).", "Spin–orbit coupling is left out, which can move the gradients at and beside Sn. In our tests it moved some heavy elements' by next to nothing, and Bi's in Bi₂Se₃ by over half.", "The gradients are those of the magnetic state, whose order, uneven filling of the orbitals or slight distortion can give a site a gradient or an asymmetry that the structure's symmetry forbids. Where it makes a site's atoms differ, the largest is given. An NQR line leaves out the hyperfine field of that order, which would split it."], "caution": "Some of these results are doubtful; see the notes after them.", "structure": {"cell": {"a": 7.166, "b": 4.339, "c": 8.824}, "sites": [["Sc", "4c", 0.0383, 0.25, 0.1739], ["Mg", "4c", 0.1449, 0.25, 0.5593], ["Sn", "4c", 0.2483, 0.25, 0.87]], "relaxed_in": "r²SCAN", "starting_structure": "a calculated one from the Alexandria database"}, "values": {"sites": {"Sc": {"Vzz_1e21_V_per_m2": -0.76, "asymmetry": 0.02, "Vzz_axis": "at 46° to its shortest bond (to Sn)", "isotope": "45Sc", "quadrupole_coupling_size_MHz": 4.04, "highest_NQR_line_MHz": 0.867}, "Mg": {"Vzz_1e21_V_per_m2": 0.24, "asymmetry": 0.94, "isotope": "25Mg", "quadrupole_coupling_size_MHz": 1.15, "highest_NQR_line_MHz": 0.306}, "Sn": {"Vzz_1e21_V_per_m2": 9.22, "asymmetry": 0.13}}}, "ground_state": {"method": "r²SCAN", "program": "dft", "energy_above_hull_meV_per_atom": 47, "magnetic_order": "ferromagnetic"}, "notes_on_the_results": {"notes": ["Among the atoms of Sc, Vzz lies along 2 different directions.", "At Mg and Sn, a coarser mesh of k-points may change the gradient by up to a quarter, or by 0.04 × 10²¹ V/m² where it is small.", "Where the asymmetry is near 1, Vzz's sign and axis say little.", "The remaining notes are on the crystal's structure and ground state.", "The crystal lies 47 meV per atom above another structure of this formula, one from our own calculations in space group I4/mmm.", "DFT often gives a metal weak moments that the real one lacks, so this one's may not be real."]}, "run_times": {"this_property": ["r²SCAN single point with electric field gradients, 2 runs (12 atoms, spin-polarised): 32 s (320 k-points) and 67 s (720 k-points) on 16 vCPUs (AMD EPYC)."]}}